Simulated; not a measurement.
{"formula": "K3YF6", "space_group": "P2_1/c", "property": "relaxed structure and ground state", "method": {"name": "SCAN", "program": "VASP 6.6.1", "in_general": "The crystal is relaxed with density functional theory in VASP, a plane-wave PAW code, using SCAN, a meta-GGA functional, with spin. DFT starts from a learned potential's guess (PET-MAD or PET-OMat) where that lies near the starting structure, and from the starting structure too where the guess goes far. A few collinear magnetic orders are tried wherever a moment survives, and the relaxation keeps the starting symmetry unless such an order lowers it. All this is at 0 K, for perfectly ordered crystals, without zero-point energy, spin–orbit coupling, a Hubbard U or long-range dispersion forces. VASP gives the energies, forces and stresses, and our own optimiser moves the atoms and the cell, with the stress corrected for the finite cutoff."}, "structure": {"cell": {"a": 6.26, "b": 6.542, "c": 10.717, "beta": 124.08}, "sites": [["K", "2a", 0, 0, 0], ["K", "4e", 0.2213, 0.0568, 0.7429], ["Y", "2d", 0.5, 0, 0.5], ["F", "4e", 0.169, 0.1799, 0.4474], ["F", "4e", 0.2494, 0.7326, 0.4224], ["F", "4e", 0.3981, 0.0642, 0.2739]], "relaxed_in": "SCAN", "starting_structure": "a calculated one from the Materials Project", "before_relaxation": {"space_group": "P2_1/c", "cell": {"a": 6.282, "b": 6.567, "c": 10.779, "beta": 124.17}, "sites": [["K", "2a", 0, 0, 0], ["K", "4e", 0.2237, 0.0563, 0.7431], ["Y", "2d", 0.5, 0, 0.5], ["F", "4e", 0.1695, 0.1776, 0.4501], ["F", "4e", 0.252, 0.7318, 0.4235], ["F", "4e", 0.3944, 0.0634, 0.2741]]}}, "values": {"volume_Å3_per_atom": 18.18, "density_g_per_cm3": 2.93, "formation_energy_eV_per_atom": -3.6, "band_gap_eV": 7.38, "least_direct_gap_eV": 7.49, "magnetic_order": "none"}, "notes_on_the_results": {"notes": ["Relaxed K₃YF₆: space group P2_1/c, 20 atoms in the primitive cell, 18.18 Å³ per atom, 2.93 g/cm³", "Neighbours: K1 has 6 F (2 at 2.55, 2 at 2.61 and 2 at 2.63 Å) [KF₆ octahedron, angles 82 to 98°]. K2 has 8 F at 2.61 to 3.44 Å [1 more F at 3.86 Å]. Y has 6 F (4 at 2.17 and 2 at 2.18 Å) [YF₆ octahedron]. F1 has 1 Y at 2.17 Å and 4 K at 2.55 to 3.10 Å. F2 has 1 Y at 2.18 Å and 4 K (2 at 2.63, 1 at 2.81 and 1 at 3.44 Å). F3 has 1 Y at 2.17 Å and 3 K (2 at 2.61 and 1 at 2.66 Å). The shortest K–K distance is 3.61 Å and K–Y 3.69 Å.", "Formation energy: −3.600 eV per atom, from bcc K (space group Im-3m), hcp Y (space group P6_3/mmc, ferromagnetic in SCAN, unlike the real metal) and F₂ molecules.", "Magnetism: no moments survive from a start with parallel spins.", "Band gap (SCAN): 7.38 eV, indirect, from the zone-boundary point k = (0.5, 0, 0) to Γ. The least direct gap is 7.49 eV, at Γ. Here k is in the reciprocal axes of the conventional cell."]}, "run_times": {"this_calculation": ["VASP, SCAN single point (20 atoms, 18 k-points, spin-polarised, light settings): 9.1 min on 4 vCPUs (AMD EPYC).", "VASP, SCAN single point (20 atoms, 60 k-points): 3.8 min on 16 vCPUs (Intel Xeon).", "The learned potential PET-OMat, finite-difference Hessian to precondition DFT's relaxation (20 atoms): 12 s on 4 vCPUs (AMD EPYC).", "VASP, SCAN relaxation (20 atoms, 18 k-points, 3 steps): 5.4 min on 16 vCPUs (AMD EPYC).", "VASP, SCAN single point with band energies (20 atoms, 24 k-points, bands at 109 k-points): 13 min on 16 vCPUs (Intel Xeon).", "Together these used 6.4 vCPU-hours."]}}